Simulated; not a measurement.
{"formula": "BaZnSe2", "space_group": "Pnma", "property": "spin–orbit splittings at the band edges", "method": {"name": "r²SCAN with spin–orbit coupling", "program": "dft", "known_error": "In our tests on 11 semiconductors with no atom heavier than tellurium, r²SCAN's split-off energies were typically 5% under the measured ones (in Carrier and Wei, arXiv:cond-mat/0403409), while its gaps are usually too narrow, and its spin splittings have had only one test against measurement (Sakano et al., arXiv:1205.3005)."}, "notes": ["The bands, and so the gap, were made self-consistent with spin–orbit coupling, with no atom moved.", "The crystal has an inversion, which with time reversal keeps every level twofold, so no band's spins are split.", "The remaining notes are on the crystal's structure and ground state.", "The gap in r²SCAN+rVV10 is typically 20 to 30% too narrow, by our tests."], "values": {"r²SCAN_gap_without_the_coupling_eV": 2.28, "r²SCAN_gap_with_the_coupling_eV": 2.19, "valence_top_at": "Γ", "conduction_bottom_at": "Γ", "valence_spin_splitting_meV": 0, "valence_spin_splitting_coefficient_α_eV_Å": 0, "conduction_spin_splitting_meV": 0, "conduction_spin_splitting_coefficient_α_eV_Å": 0}, "structure": {"cell": {"a": 7.191, "b": 4.206, "c": 15.316}, "sites": [["Ba", "4c", 0.0472, 0.25, 0.1557], ["Zn", "4c", 0.3903, 0.25, 0.9366], ["Se", "4c", 0.2246, 0.25, 0.5193], ["Se", "4c", 0.272, 0.25, 0.7935]], "relaxed_in": "r²SCAN+rVV10", "starting_structure": "a calculated one from the Alexandria database"}, "ground_state": {"method": "r²SCAN+rVV10", "program": "dft", "energy_above_hull_meV_per_atom": 67, "magnetic_order": "none"}, "notes_on_the_results": {"notes": ["Without the coupling, neither edge is a threefold level that lies clear of the other bands, so no split-off energy is given."]}, "run_times": {"this_property": ["r²SCAN single point, 2 runs (16 atoms): 11 s (24 k-points) and 23 s (84 k-points) on 4 vCPUs (AMD EPYC).", "r²SCAN single point with band energies (16 atoms, 24 k-points, bands at 44 k-points): 13 s on 16 vCPUs (AMD EPYC).", "r²SCAN single point with band energies (16 atoms, 24 k-points, bands at 11 k-points): 13 s on 4 vCPUs (AMD EPYC).", "r²SCAN+SOC single point with band energies (16 atoms, 24 k-points, with a search for the band edges over many further k-points): 22 s on 16 vCPUs (AMD EPYC).", "Together these used 12 vCPU-minutes."]}}